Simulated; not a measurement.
{"formula": "LaAlIrO6", "space_group": "P-31c", "property": "lattice thermal conductivity", "of": {"temperature_K": 300}, "method": {"name": "the phonons' Boltzmann equation with three-phonon, four-phonon and isotope scattering but none by spins, and wave-like tunnelling between branches, on forces from r²SCAN", "program": "The DFT code, phono3py 4.13 and FourPhonon 1.3, with our own scripts for the force constants", "known_error": "In our test of r²SCAN near 300 K on 44 crystals that are bonded in three dimensions, it lay typically 13% above single crystals' measured values and 50% above polycrystals', and one in ten was off by a factor of 2. None of those was a metal or a magnet, or held hydrogen."}, "notes": ["The crystal is taken as perfectly ordered, and any mixing of its elements on one kind of site, as in a solid solution, would usually lower the conductivity, and greatly if their masses differ widely.", "The conductivity is a mean over directions, for the perfect lattice as it is at 0 K, whether or not that survives to this temperature.", "The force constants were fitted to the forces in 40 randomly displaced supercells, with Born charges found by perturbation theory with PBEsol+U, on the crystal as relaxed in that, with a U of 2.5 eV on Ir.", "The strongest bonds set the cubic forces' share, which says little of a loosely held atom.", "The carriers' medians are weighted by the heat that each mode carries, and that of the free path needn't be the product of the other two. These medians follow whichever modes still carry the heat, so more scattering can raise them.", "Branches are counted from the lowest at each wavevector.", "The phonons' mesh has 405 wavevectors, and a listed mode's share of the heat is that of all its equivalent wavevectors together. The modes nearest Γ also stand for the longer waves that the mesh misses, so their shares, and those of the lowest frequencies, depend on the mesh.", "Tunnelling between branches is in the conductivity, and is left out of the shares of the heat and of the medians.", "The heat capacity and the diffusivity too are the vibrations' alone.", "Wavevectors q are in the reciprocal axes of the conventional cell.", "The values leave out spin–orbit coupling.", "The remaining notes are on the crystal's structure and ground state.", "The magnetic orders were compared without spin–orbit coupling, which is strong on Ir, and can change which is lowest.", "r²SCAN can choose the wrong magnetic order, or give one to a crystal that really has none."], "caution": "Some of these results are doubtful; see the notes after them.", "values": {"conductivity_W_per_m_K": 4.8, "conductivity_by_axis_W_per_m_K": {"a": 5.1, "b": 5.1, "c": 4.2}, "isotopically_pure_conductivity_W_per_m_K": 4.8, "conductivity_in_100_nm_grains_W_per_m_K": 3.6, "conductivity_by_axis_within_one_100_nm_grain_W_per_m_K": {"a": 3.9, "b": 3.9, "c": 3.1}, "frequency_below_which_heat_is_carried_in_100_nm_grains_cm-1": {"50%": 73, "90%": 219}, "percent_of_heat_by_the_lowest_three_branches_in_100_nm_grains": 50, "lattice_thermal_diffusivity_mm2_per_s": 2.0, "isochoric_heat_capacity_MJ_per_m3_K": 2.39, "heat_carriers": {"median_free_path_nm": 18, "median_speed_km_per_s": 2.7, "median_lifetime_ps": 7.4, "percent_of_heat_capacity_that_carries_half_the_heat": 1.7}, "frequency_below_which_heat_is_carried_cm-1": {"50%": 62, "90%": 166}, "percent_of_heat_by_frequency_cm-1": {"0 to 50": 27, "50 to 100": 51, "100 to 150": 8, "150 to 200": 6, "200 to 250": 3, "250 to 300": 2, "over 300": 4}, "percent_of_heat_by_branch": {"1": 15, "2": 19, "3": 25, "4": 8, "5": 8, "6": 4, "7 to 54": 21}, "modes_that_carry_the_most_heat": [{"branch": 3, "at": "q = (1/9, 0, 0)", "equivalent_wavevectors": 6, "frequency_cm-1": 52, "speed_km_per_s": 5.9, "lifetime_ps": 24, "percent_of_heat": 9.4}, {"branch": 2, "at": "q = (1/9, 0, 1/5)", "equivalent_wavevectors": 12, "frequency_cm-1": 31, "speed_km_per_s": 3.4, "lifetime_ps": 23, "percent_of_heat": 4.8}, {"branch": 3, "at": "q = (1/9, 0, 1/5)", "equivalent_wavevectors": 12, "frequency_cm-1": 61, "speed_km_per_s": 5.4, "lifetime_ps": 8.8, "percent_of_heat": 4.7}, {"branch": 3, "at": "q = (0, 0, 1/5)", "equivalent_wavevectors": 2, "frequency_cm-1": 34, "speed_km_per_s": 5.2, "lifetime_ps": 53, "percent_of_heat": 4.2}, {"branch": 1, "at": "q = (1/9, 0, 1/5)", "equivalent_wavevectors": 12, "frequency_cm-1": 30, "speed_km_per_s": 3.4, "lifetime_ps": 19, "percent_of_heat": 4.1}, {"branch": 5, "at": "q = (1/9, 0, 2/5)", "equivalent_wavevectors": 12, "frequency_cm-1": 78, "speed_km_per_s": 4.2, "lifetime_ps": 9.5, "percent_of_heat": 2.4}, {"branch": 2, "at": "q = (1/9, 0, 0)", "equivalent_wavevectors": 6, "frequency_cm-1": 31, "speed_km_per_s": 3.6, "lifetime_ps": 14, "percent_of_heat": 2.1}, {"branch": 2, "at": "q = (1/9, 0, 2/5)", "equivalent_wavevectors": 12, "frequency_cm-1": 48, "speed_km_per_s": 3.0, "lifetime_ps": 13, "percent_of_heat": 1.6}], "heat_capacity_weighted_anharmonic_linewidth_percent_of_frequency": 1.5, "cubic_forces_at_classical_thermal_displacements_percent_of_harmonic": 14, "four_phonon_percent_of_heat_carrying_phonons_scattering": 5, "tunnelling_percent_of_conductivity": 6}, "structure": {"cell": {"a": 5.056, "c": 10.434}, "sites": [["La", "2b", 0, 0, 0], ["Al", "2c", "1/3", "2/3", 0.25], ["Ir", "2d", "2/3", "1/3", 0.25], ["O", "12i", 0.0035, 0.3739, 0.1488]], "relaxed_in": "r²SCAN", "starting_structure": "a calculated one from the Alexandria database"}, "ground_state": {"method": "r²SCAN", "program": "dft", "energy_above_hull_meV_per_atom": 16, "magnetic_order": "antiferromagnetic", "kind_of_order_is_decided_in_this_method": false}, "notes_on_the_results": {"notes": ["The forces are those of the antiferromagnetic state that was calculated, at 0 K. Its spins then have less symmetry than the crystal, so the fit averages the force constants over their domains, and misses the harmonic forces by 1.1%. Heat that the spins carry is left out, and so is their scattering of phonons. That scattering would lower the lattice's part, above all where the spins are disordered. In our test at 300 K, MnF₂, MnO and MnTe, and NiO and Fe₂O₃ with a U, came out at 0.7 to 1.4 times their measured conductivities, but Cr₂O₃ at 3.4 times.", "The conductivity would be 5% higher without four-phonon scattering, and 1% higher in the relaxation-time approximation.", "Our own correction for the longest sound waves, which phono3py's mesh samples poorly, gives 12% of the conductivity.", "The grains' walls are taken to scatter every phonon. The conductivity in grains includes 0.27 W/(m K) of tunnelling, which was calculated again with the walls' scattering added to the modes' widths. The values by axis within one grain include tunnelling.", "Tunnelling isn't calculated again for the mean values without four-phonon scattering and with one isotope of each element, but is held at 0.27 W/(m K).", "By the fitted force constants, the lowest optical mode at Γ is 74 cm⁻¹, moving the atoms mostly perpendicular to c, with 62% of its kinetic energy on Ir and 30% on O; and the lowest mode of the waves that double the cell, at M, is 25 cm⁻¹, moving the atoms mostly perpendicular to c, with 55% of its kinetic energy on La, 24% on Ir and 18% on O. Under 40 cm⁻¹ the fit can be off by tens of cm⁻¹, and can hide a weak instability. A mode can be low because its atoms are heavy, so these shares needn't show which atom is held most loosely.", "A separate calculation of its harmonic spectrum, by frozen waves, found no imaginary mode at its own wavevectors.", "The remaining notes are on the crystal's structure and ground state.", "The magnetic order is undecided, since the states that were compared may fill their orbitals differently.", "Without a U, the gap in r²SCAN of a compound with moments on an open d shell can be several times too narrow."]}, "run_times": {"this_property": ["Drawing of randomly displaced supercells: 2 s on 4 vCPUs (AMD EPYC).", "r²SCAN single point, 44 runs (spin-polarised): from 28 s (144 atoms, 4 k-points) to 3.0 min (180 atoms, 9 k-points) on 16 vCPUs (AMD EPYC), summing to 51 min.", "PBEsol+U single point (36 atoms, 24 k-points, spin-polarised): 23 s on 4 vCPUs (AMD EPYC).", "PBEsol+U single point, 2 runs (36 atoms, spin-polarised): 16 s (90 k-points) and 20 s (96 k-points) on 16 vCPUs (AMD EPYC).", "PBEsol+U relaxation (36 atoms, 54 k-points, spin-polarised, 5 steps): 25 s on 16 vCPUs (AMD EPYC).", "PBEsol+U single point with band energies, 3 runs (36 atoms, 90 k-points, spin-polarised): from 23 s (bands at 10 k-points) to 71 s (bands at 122 k-points) on 16 vCPUs (AMD EPYC), summing to 2.2 min.", "PBEsol+U DFPT permittivity and Born charges with their ground state (36 atoms, 90 k-points, further k-points of its own for the field's response, spin-polarised): 3.8 min on 16 vCPUs (AMD EPYC).", "phono3py and FourPhonon, phonon Boltzmann transport with three-phonon scattering and randomly sampled four-phonon processes, after a fit of force constants to given forces (18 atoms, 405 three-phonon q-points): 4.7 min on 16 vCPUs (AMD EPYC).", "Together these used 17 vCPU-hours."]}}